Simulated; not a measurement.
{"material": "amorphous Ge₁₂As₇S₈₁", "family": "selector and phase-change alloys", "design": {"base": "S", "second": "Ge", "second_percent": 12, "third": "As", "third_percent": 7, "fourth": null, "fourth_percent": 0}, "nominal_atomic_percent": {"As": 7.0, "Ge": 12.0, "S": 81.0}, "method": "One cell of this glass, which learned potentials quenched from the melt and DFT then relaxed. One cell's values scatter about the glass's. The melts were cooled under a load, which was chosen to bring six trial glasses near their measured densities. So fast a quench leaves more disorder than a real glass has, and the composition may really crystallise or unmix. VASP then calculated the cells in r²SCAN+rVV10 at one k-point, without spin. A learned potential proposes how the ions follow a strain or a field, and directions in which it slides are pinned. That can leave one cell's modulus a fifth too high. The moduli are Voigt's averages, an upper bound. Neighbours are counted within 0.4 Å of the sum of their covalent radii but not across four-membered rings, and their means are over the atoms. The mean bond length averages each kind of bond's median. The formation energy is from the elements' crystals and molecules, with no correction. The electrons' responses are plain r²SCAN's. The spectrum is of independent electrons on a finer mesh, with the empty bands raised by HSE06's shift. Tauc's line is fitted where α is 100,000 to 400,000 per cm. The index is at 1550 nm, from that spectrum alone. The index leaves out the defects' absorption, below the Tauc gap or under 0.25 eV in r²SCAN. A nearly gapless cell's index can be a fifth from the others'.", "check_against_measurements": {"summary": "Against measurements on chalcogenide films and glasses, this method's mean error, and its root-mean-square error in a change, were: density 3% low and 4% (32 cases, and 1 with no value); Young's modulus 14% low and 20% (32 cases); index 7% high and 11% (18 cases); dielectric constant κ 4% high and 24% (8 cases, and 2 with no value); Tauc gap 22% low and 29% (27 cases). Over amorphous materials of all sorts, they were 1% high and 2% for 50 bond lengths, and 1% high and 13% for 53 coordination numbers. Between like materials the Tauc gap did no better than predicting no change. There were too few cases to judge dielectric constant κ. No formation energy or thermal conductivity was compared.", "properties": {"density": {"bar": "met", "least_change_taken_as_resolved": "10%"}, "Young's modulus": {"bar": "missed, with an error in a change of 20%, against a bar of 13% and 44% for predicting no change", "least_change_taken_as_resolved": "22%"}, "refractive index": {"bar": "missed, with an error in a change of 11%, against a bar of 3.5% and 22% for predicting no change", "least_change_taken_as_resolved": "13%"}, "mean bond length": {"bar": "missed, with an error in a change of 2.7% among films, against a bar of 2% and 22% for predicting no change", "least_change_taken_as_resolved": "4%"}, "mean coordination number": {"bar": "missed, with an error in a change of 13% (15% among films), against a bar of 10% and 69% for predicting no change", "least_change_taken_as_resolved": "17%"}}, "failed": {"Tauc gap, between like materials": "an error in a change of 29%, against a bar of 9% and 24% for predicting no change"}}, "atoms_in_the_cell": {"As": 6, "Ge": 12, "S": 79}, "density_g_per_cm3": 2.423, "mean_coordination": 2.309, "mean_bond_length_angstrom": 2.172, "formation_energy_ev_per_atom": -0.08, "static_dielectric_constant": 5.571, "refractive_index": 2.119, "tauc_gap_ev": 2.571, "electronic_dielectric_constant": 4.569, "hse06_gap_between_levels_at_gamma_ev": 2.789, "failures": ["It gave no elastic constants. They came out unstable, which this method's noise can cause."], "structure_from_the_learned_potential": {"cubic_cell_side_angstrom": 13.826, "positions_angstrom": {"As": [[13.325, 11.328, 9.452], [4.399, 8.287, 4.274], [12.229, 8.901, 11.986], [1.876, 0.625, 1.863], [11.769, 3.436, 10.514], [8.121, 9.852, 1.678]], "Ge": [[5.67, 10.525, 7.191], [6.566, 11.964, 3.943], [9.358, 13.18, 2.261], [10.973, 6.391, 8.372], [10.731, 12.978, 8.08], [8.8, 5.317, 10.819], [4.092, 10.69, 1.9], [5.697, 4.587, 12.428], [2.876, 12.294, 8.84], [3.082, 3.82, 1.886], [11.998, 7.686, 1.269], [6.006, 3.752, 9.083]], "S": [[9.259, 7.133, 9.607], [4.042, 5.842, 13.312], [0.132, 2.225, 6.36], [11.275, 0.512, 2.58], [1.442, 11.83, 10.48], [8.133, 13.524, 4.089], [4.394, 10.661, 9.019], [12.31, 9.642, 0.276], [2.651, 7.096, 5.137], [2.089, 12.339, 6.734], [8.592, 4.058, 6.114], [1.891, 0.403, 13.397], [9.231, 1.89, 13.733], [7.576, 10.234, 8.311], [2.689, 4.319, 13.549], [0.361, 2.354, 1.708], [5.745, 1.961, 7.739], [10.702, 10.724, 7.699], [1.634, 7.02, 3.36], [8.235, 3.597, 4.133], [3.776, 1.751, 2.221], [4.597, 3.576, 10.774], [12.514, 13.175, 1.49], [6.19, 2.862, 13.773], [1.554, 1.374, 5.095], [2.076, 3.758, 8.523], [5.606, 12.35, 5.93], [8.531, 6.103, 6.225], [5.39, 8.504, 6.289], [9.991, 11.061, 2.057], [5.051, 8.821, 1.003], [8.384, 0.088, 0.35], [2.421, 11.165, 0.467], [8.924, 7.809, 2.424], [8.825, 13.677, 9.016], [8.96, 10.437, 6.734], [3.26, 10.224, 3.902], [5.409, 12.49, 2.099], [9.22, 13.383, 11.01], [0.624, 8.184, 11.773], [3.003, 7.02, 9.894], [5.592, 0.476, 9.142], [0.424, 7.307, 7.711], [7.193, 9.844, 3.779], [5.031, 4.379, 4.445], [13.562, 11.965, 2.93], [1.032, 2.904, 10.058], [4.944, 6.972, 9.342], [1.971, 8.292, 8.516], [10.633, 4.768, 11.971], [13.567, 6.287, 0.442], [1.082, 3.841, 2.914], [6.318, 2.818, 4.164], [12.618, 7.775, 9.003], [10.482, 6.757, 6.213], [6.833, 11.56, 12.091], [3.282, 12.747, 13.265], [3.65, 0.37, 9.76], [4.796, 9.167, 12.794], [13.768, 4.348, 11.063], [12.55, 13.459, 9.281], [11.358, 4.215, 8.428], [0.373, 8.657, 3.351], [0.825, 4.051, 6.902], [7.988, 3.264, 0.827], [12.233, 11.092, 11.409], [8.881, 11.485, 11.609], [2.924, 0.333, 6.12], [8.133, 3.496, 9.763], [6.567, 9.48, 11.889], [12.721, 13.134, 5.808], [7.287, 6.13, 12.236], [4.68, 5.212, 2.585], [1.093, 7.731, 13.69], [10.928, 0.233, 6.14], [12.346, 11.582, 4.475], [5.403, 5.563, 7.889], [9.918, 6.895, 0.886], [12.264, 7.977, 3.479]]}}, "structure_relaxed_by_dft": {"cubic_cell_side_angstrom": 13.823, "positions_angstrom": {"As": [[13.328, 11.326, 9.435], [4.36, 8.286, 4.3], [12.255, 8.894, 11.987], [1.898, 0.607, 1.868], [11.766, 3.455, 10.53], [8.12, 9.858, 1.675]], "Ge": [[5.663, 10.517, 7.217], [6.556, 11.94, 3.933], [9.352, 13.186, 2.255], [10.976, 6.405, 8.377], [10.723, 12.96, 8.059], [8.791, 5.302, 10.811], [4.086, 10.669, 1.889], [5.659, 4.594, 12.414], [2.869, 12.297, 8.87], [3.085, 3.819, 1.85], [12.013, 7.689, 1.278], [5.996, 3.754, 9.076]], "S": [[9.256, 7.128, 9.608], [3.981, 5.835, 13.261], [0.158, 2.248, 6.286], [11.281, 0.508, 2.579], [1.42, 11.846, 10.51], [8.097, 13.54, 4.075], [4.372, 10.652, 9.044], [12.363, 9.645, 0.269], [2.602, 7.115, 5.186], [2.118, 12.342, 6.752], [8.628, 4.009, 6.122], [1.905, 0.406, 13.4], [9.214, 1.942, 13.77], [7.579, 10.225, 8.334], [2.674, 4.264, 13.5], [0.373, 2.356, 1.693], [5.735, 1.96, 7.722], [10.703, 10.711, 7.697], [1.609, 7.005, 3.404], [8.216, 3.56, 4.147], [3.792, 1.735, 2.232], [4.57, 3.562, 10.748], [12.499, 13.154, 1.481], [6.14, 2.875, 13.781], [1.606, 1.38, 5.089], [2.066, 3.755, 8.524], [5.616, 12.332, 5.937], [8.526, 6.046, 6.295], [5.474, 8.51, 6.27], [9.992, 11.067, 2.089], [5.035, 8.796, 1.016], [8.406, 0.108, 0.329], [2.425, 11.131, 0.443], [8.953, 7.834, 2.415], [8.816, 13.665, 8.989], [8.942, 10.425, 6.745], [3.26, 10.229, 3.921], [5.417, 12.47, 2.071], [9.214, 13.405, 11.004], [0.66, 8.134, 11.764], [2.988, 6.983, 9.877], [5.6, 0.487, 9.143], [0.424, 7.352, 7.674], [7.198, 9.819, 3.78], [4.99, 4.381, 4.431], [13.549, 11.924, 2.928], [1.037, 2.913, 10.073], [4.938, 6.987, 9.363], [1.969, 8.298, 8.529], [10.625, 4.791, 11.986], [13.588, 6.276, 0.485], [1.096, 3.836, 2.901], [6.294, 2.826, 4.182], [12.638, 7.784, 8.99], [10.45, 6.765, 6.213], [6.825, 11.564, 12.077], [3.283, 12.732, 13.256], [3.652, 0.384, 9.76], [4.79, 9.142, 12.784], [13.779, 4.36, 11.071], [12.539, 13.456, 9.268], [11.344, 4.217, 8.431], [0.392, 8.681, 3.325], [0.848, 4.061, 6.894], [7.933, 3.294, 0.832], [12.208, 11.087, 11.377], [8.885, 11.521, 11.625], [2.947, 0.358, 6.168], [8.129, 3.478, 9.741], [6.539, 9.484, 11.879], [12.742, 13.114, 5.798], [7.263, 6.128, 12.211], [4.672, 5.235, 2.572], [1.108, 7.723, 13.684], [10.944, 0.214, 6.103], [12.359, 11.543, 4.477], [5.444, 5.597, 7.903], [9.923, 6.91, 0.868], [12.264, 8.047, 3.487]]}}, "run_times": ["melt and quench on a learned NEP in LAMMPS, and an anneal on PET-MAD-S 1.6, 6 runs (97 to 103 atoms): 771 to 1,485 s each on 4 vCPUs (AMD EPYC, Intel Xeon).", "r²SCAN+rVV10 relaxation in VASP, 6 runs (97 to 103 atoms): 323 to 2,595 s each on 16 vCPUs (AMD EPYC, Intel Xeon).", "r²SCAN response to a field in VASP, 3 runs (97 to 102 atoms): 921 to 1,943 s each on 16 vCPUs (AMD EPYC, Intel Xeon).", "r²SCAN+rVV10 force constants in VASP, 3 runs (97 to 102 atoms): 438 to 624 s each on 16 vCPUs (AMD EPYC, Intel Xeon).", "r²SCAN+rVV10 elastic constants in VASP, 5 runs (97 to 103 atoms): 850 to 3,589 s each on 16 vCPUs (AMD EPYC, Intel Xeon).", "HSE06 levels in VASP, 4 runs (97 to 103 atoms): 126 to 1,207 s each on 16 vCPUs (AMD EPYC, Intel Xeon).", "r²SCAN optical spectrum in VASP, 4 runs (97 to 103 atoms): 385 to 1,070 s each on 16 vCPUs (AMD EPYC, Intel Xeon).", "r²SCAN+rVV10 elastic constants in VASP, with no result: 1,065 s on 16 vCPUs (AMD EPYC).", "r²SCAN response to a field in VASP, with no result: 359 s on 16 vCPUs (AMD EPYC)."]}